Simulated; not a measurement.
{"formula": "IrPdAl2", "space_group": "P4/mmm", "property": "relaxed structure and formation energy", "method": {"name": "r²SCAN", "program": "our DFT code", "known_error": "On alloys and other crystals with few anions or none in our tests, it missed measured formation enthalpies by 0.05 eV per atom and volumes by 1.5% on average. Its competing phases and elements may have used any of our builds. Put on one zero, their energies agreed within 0.13 meV per atom in nine of ten, but about one magnetic run in fifty ended in another state."}, "notes": ["A learned potential took the relaxation's first steps, and DFT finished it. No distortion of lower symmetry was looked for, except any that an order of spins or orbitals brings, so the crystal may be unstable against one.", "The values with spin–orbit coupling rest on a further run, with no atom moved. All the others leave it out. In our tests on six compounds, our DFT code and VASP differed by 0.01 eV per atom on average in the coupling's effect on the formation energy.", "The hull is built from a list of measured and predicted phases of these elements, in the same method. Most of those were relaxed by a learned potential and then loosely by DFT, which in a few left the potential's cell as it was.", "In our tests the cohesive energies of 22 transition metals missed by 0.4 eV per atom on average, and a compound carries its elements' errors in proportion.", "The states at the Fermi level are averaged over about 0.1 eV.", "The formation energy is relative to fcc Ir, fcc Pd (ferromagnetic in r²SCAN, unlike the real metal; the moments lower that metal by about 10 meV per Pd atom) and fcc Al.", "Our list of phases has no other structure of this formula, so none was compared."], "values": {"formation_energy_eV_per_atom": -0.961, "energy_above_hull_meV_per_atom": 21, "cohesive_energy_eV_per_atom": 5.56, "band_gap_eV": 0.0, "states_at_fermi_level_per_eV_per_atom": 0.21, "unenhanced_sommerfeld_coefficient_mJ_per_K2_per_mol_of_atoms": 0.49, "density_g_per_cm3": 10.55, "volume_Å3_per_atom": 13.87, "magnetic_order": "none", "formation_energy_with_spin_orbit_eV_per_atom": -0.944, "band_gap_with_spin_orbit_eV": 0.0, "states_at_fermi_level_with_spin_orbit_per_eV_per_atom": 0.21, "dimensions_of_bonding": 3, "is_polar": false, "nearest_neighbours_Å": {"Ir–Al": 2.6, "Pd–Al": 2.66}, "neighbours": {"Ir": "8 Al at 2.60 Å and 4 Ir at 2.91 Å", "Pd": "8 Al at 2.66 Å and 4 Pd at 2.91 Å", "Al": "4 Ir at 2.60 Å, 4 Pd at 2.66 Å and 4 Al at 2.91 Å"}, "shortest_distances_of_other_pairs_Å": {"Ir–Pd": 3.27}, "lowest_mixture_of_other_formulas": [{"formula": "IrAl", "space_group": "Pm-3m", "share_of_atoms": 0.5, "formation_energy_eV_per_atom": -1.037, "structure_is_from": "the Materials Project"}, {"formula": "PdAl", "space_group": "P2_13", "share_of_atoms": 0.5, "formation_energy_eV_per_atom": -0.926, "structure_is_from": "the Materials Project"}], "energy_above_that_mixture_meV_per_atom": 21}, "structure": {"cell": {"a": 2.913, "c": 6.537}, "sites": [["Ir", "1a", 0, 0, 0], ["Pd", "1b", 0, 0, 0.5], ["Al", "2h", 0.5, 0.5, 0.2416]], "relaxed_in": "r²SCAN", "before_relaxation": {"source": "a calculated one from the Alexandria database", "space_group": "P4/mmm", "cell": {"a": 2.929, "c": 6.625}, "sites": [["Ir", "1a", 0, 0, 0], ["Pd", "1b", 0, 0, 0.5], ["Al", "2h", 0.5, 0.5, 0.2412]]}}, "notes_on_the_results": {"notes": ["No lower state came from starting with parallel spins."]}, "run_times": {"relaxation_and_ground_state": ["The learned potential PET-MAD, first guess at the structure, which DFT may not use (4 atoms): 14 s on 4 vCPUs (AMD EPYC).", "Our DFT code, r²SCAN single point, 4 runs (4 atoms): from 5 s (192 k-points, spin-polarised) to 6 s (576 k-points, spin-polarised, light settings) on 4 vCPUs (AMD EPYC), summing to 23 s.", "Our DFT code, r²SCAN relaxation (4 atoms, 648 k-points, 6 steps): 8 s on 4 vCPUs (AMD EPYC).", "Our DFT code, r²SCAN relaxation (4 atoms, 3,584 k-points, 5 steps): 10 s on 16 vCPUs (AMD EPYC).", "Our DFT code, r²SCAN single point with band energies (4 atoms, 768 k-points, bands at 325 k-points): 8 s on 4 vCPUs (AMD EPYC).", "Our DFT code, r²SCAN single point with density of states (4 atoms, 2,744 k-points): 13 s on 4 vCPUs (AMD EPYC).", "Our DFT code, r²SCAN+SOC single point with density of states (4 atoms, 2,744 k-points): 14 s on 16 vCPUs (AMD EPYC).", "Together these used 11 vCPU-minutes."]}}